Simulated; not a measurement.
{"formula": "Dy2Cu(SO4)2(TeO3)2", "space_group": "P-1", "property": "surface energy and band edges", "of": {"face": "(0 0 1)", "termination": "half a plane of Cu, with O at 0.44 Å beneath it as cut"}, "method": {"name": "r²SCAN on a slab", "program": "our DFT code"}, "notes": ["The cut leaves half of one plane on each side, and a face that ends in a whole plane can have very different values.", "The cut breaks 7.4 Cu–O (1.94 to 2.31 Å) bonds per nm², for the two new faces together.", "The slab is bare and stoichiometric. A learned potential (PET-OMat) chose its cut and starting positions, from which r²SCAN relaxed it, with its middle held.", "The values leave out spin–orbit coupling.", "The remaining notes are on the crystal's structure and ground state.", "Dy is calculated as trivalent, with its 4f electrons held in the core, so their moment and levels are left out. Its PAW file is pslibrary's, regenerated with an added f projector that was set by agreement with VASP.", "The ground state's values with spin–orbit coupling are our DFT code's without it, plus the changes that VASP finds in r²SCAN, since our DFT code can't add it with our PAW files that hold 4f electrons in the core.", "r²SCAN can choose the wrong magnetic order, or give one to a crystal that really has none."], "caution": "Some of these results are doubtful; see the notes after them.", "structure": {"cell": {"a": 5.159, "b": 7.832, "c": 8.118, "alpha": 62.38, "beta": 74.08, "gamma": 85.28}, "sites": [["Dy", "2i", 0.066, 0.2501, 0.5209], ["Cu", "1a", 0, 0, 0], ["Te", "2i", 0.4926, 0.7273, 0.1531], ["S", "2i", 0.257, 0.7459, 0.7504], ["O", "2i", 0.1413, 0.743, 0.9371], ["O", "2i", 0.1485, 0.5837, 0.7385], ["O", "2i", 0.1763, 0.921, 0.5934], ["O", "2i", 0.2524, 0.9275, 0.1569], ["O", "2i", 0.2536, 0.5591, 0.3888], ["O", "2i", 0.2708, 0.1866, 0.7562], ["O", "2i", 0.4469, 0.2599, 0.287]], "relaxed_in": "r²SCAN", "starting_structure": "a measured one from the Crystallography Open Database", "slab": {"atoms": 126, "thickness_A": 20.8, "surface_cell": {"a": 7.83, "b": 10.32, "gamma": 94.7}}}, "values": {"surface_energy_J_per_m2": null, "ionisation_energy_eV": null, "electron_affinity_eV": null}, "ground_state": {"method": "r²SCAN", "program": "our DFT code", "energy_above_hull_meV_per_atom": 0, "magnetic_order_without_4f_moments": "antiferromagnetic"}, "notes_on_the_results": {"notes": ["The slab, or the cell that it's set against, may not have kept the crystal's state of spins and orbitals, since the slab has under a quarter of that cell's gap. So its figures are unreliable, and none is given as a value.", "The remaining notes are on the crystal's structure and ground state.", "Without a U, the gap in r²SCAN of a compound with moments on an open d shell can be several times too narrow."], "on_the_method": {"known_error": "None applies, since it gives no value."}}, "run_times": {"this_property": ["The learned potential PET-OMat, first guess at the structure, which DFT may not use (42 atoms): 21 s on 4 vCPUs (AMD EPYC).", "The learned potential PET-OMat, screening and relaxations of candidate slabs, 4 runs: from 4.2 min (at most 96 atoms, 1 face) to 25 min (at most 200 atoms, 9 faces) on 16 vCPUs (AMD EPYC), summing to 42 min.", "Our DFT code, r²SCAN relaxation in a fixed cell, 8 runs (spin-polarised, cell with vacuum): from 94 s (84 atoms, 4 k-points, 6 steps) to 6.9 min (126 atoms, 9 k-points, 7 steps) on 16 vCPUs (AMD EPYC), summing to 25 min.", "Our DFT code, r²SCAN single point, 16 runs (spin-polarised): from 24 s (42 atoms, 24 k-points) to 5.6 min (126 atoms, 12 k-points, cell with vacuum) on 16 vCPUs (AMD EPYC), summing to 22 min.", "Our DFT code, r²SCAN single point with band energies, 5 runs (spin-polarised): from 18 s (42 atoms, 18 k-points, bands at 1 k-point) to 7.0 min (126 atoms, 12 k-points, bands at 17 k-points, cell with vacuum) on 16 vCPUs (AMD EPYC), summing to 20 min.", "Our DFT code, HSE06 single point with band energies (42 atoms, 18 k-points, bands at 2 k-points, spin-polarised): 9.3 min on 32 vCPUs (AMD EPYC).", "Our DFT code, HSE06 single point, 2 runs (84 atoms, 4 k-points, spin-polarised, cell with vacuum): 90 min to 1.9 h each on 32 vCPUs.", "Our DFT code, HSE06 single point, unfinished, 2 runs (84 atoms, spin-polarised, cell with vacuum): 5.0 h (4 k-points) and 5.0 h (6 k-points) on 32 vCPUs (AMD EPYC).", "Together these used 462 vCPU-hours.", "These runs were for 4 cuts of its faces together."]}}